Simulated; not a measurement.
{"formula": "K2Zn2TeO6", "space_group": "C2/m", "property": "band gap", "method": {"name": "HSE06, without phonons or spin–orbit coupling, but for the values that name the coupling", "program": "dft", "known_error": "In our tests on crystals other than halides to which it gave 4 to 6 eV, HSE06 missed 14 measured band gaps by 0.4 eV on average, nearly always too narrow, and 28 edges of absorption by as much, either way."}, "notes": ["HSE06's band edges were sought on its k-mesh, at points where the ground state's bands lie at or near their edges, and where its own levels pointed to a narrower gap. So a place that symmetry doesn't fix is usually taken from those bands, and is only rough.", "The change that spin–orbit coupling makes to the gap is from HSE06 made self-consistent with it.", "Coordinates of k are in the reciprocal axes of the conventional cell."], "values": {"band_gap_eV": 4.03, "gap_type": "indirect", "valence_top_at": "near k = (0.24, 1, −0.23)", "conduction_bottom_at": "Γ", "least_direct_gap_eV": 4.11, "least_direct_gap_at": "Γ", "band_gap_with_spin_orbit_eV": 4.03, "least_direct_gap_with_spin_orbit_eV": 4.11}, "structure": {"cell": {"a": 5.403, "b": 9.171, "c": 6.528, "beta": 108.76}, "sites": [["K", "4g", 0, 0.1765, 0], ["Zn", "4h", 0, 0.3348, 0.5], ["Te", "2c", 0, 0, 0.5], ["O", "4i", 0.2405, 0, 0.3322], ["O", "8j", 0.2139, 0.1543, 0.6739]], "relaxed_in": "r²SCAN", "starting_structure": "a calculated one, made by putting other elements into a structure from the Materials Project or the Crystallography Open Database and relaxing it with the learned potential PET-OMat"}, "ground_state": {"method": "r²SCAN", "program": "dft", "energy_above_hull_meV_per_atom": 2, "band_gap_eV": 2.84, "band_gap_with_spin_orbit_eV": 2.85, "magnetic_order": "none"}, "run_times": {"this_property": ["HSE06 single point with band energies, 2 runs (11 atoms): 8 s (24 k-points, bands at 1 k-point) and 9 s (63 k-points, bands at 6 k-points) on 16 vCPUs.", "HSE06+SOC single point with band energies (11 atoms, 24 k-points, bands at 1 k-point): 60 s on 16 vCPUs (Intel Xeon).", "Together these used 21 vCPU-minutes."]}}